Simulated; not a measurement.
{"formula": "HfO2", "space_group": "P2_1/c", "property": "point defect", "of": {"defect": "interstitial Mn"}, "method": {"name": "HSE06 supercell at one k-point, with the atoms relaxed from where r²SCAN left them after a search in PBEsol, and corrected for its size, with r²SCAN's changes of energy in a larger supercell of 144 atoms", "program": "VASP 6.6.1, with our DFT code for the band gap and the permittivities, and pydefect 0.10.1 for the correction", "known_error": "Twelve levels of V to Ni in five semiconductors, none an oxide or halide, lay 0.2 eV too near the valence band on average and up to 0.75; those tests had no larger supercell and no relaxation in the hybrid. This method failed a later check on impurities of many sorts, though it would have passed without the cases in Ge. It missed 11 of 52 measured levels, and we allowed at most a fifth. With each missed one put at a band edge, it was off by 17% of the gap on average, and a guess of mid-gap by 24%. That leaves out 54 more, which it hadn't settled or hadn't been run for. Of the 33 in hosts other than Ge it missed 2, and was off by 9%, against that guess's 24%."}, "notes": ["Charges from +5 to −3 were calculated, in a supercell of 72 atoms whose images lie 9.5 Å apart. There, at one mean-value k-point, away from Γ, VASP relaxed 68 defect structures with PBEsol, and then, with r²SCAN, the best at each charge that the defect held. A relaxation stops, often at its first step in the second functional, once it is predicted to gain under 4 meV more in the first or 8 meV in the second, and that gain is counted. One that runs out of steps may have up to 50 meV left. The size correction (after Kumagai and Oba) uses a static permittivity of 15 to 20 by axis.", "Only its likeliest places were calculated, so a lower one may have been missed. Only the nearest neighbours are listed, so longer bonds may be left out.", "The remaining notes are on the crystal's structure and ground state.", "The gap in r²SCAN is typically 20 to 30% too narrow, by our tests."], "caution": "Some of these results are doubtful; see the notes after them.", "values": {"host_band_gap_eV": 5.72, "stable_charges": [4, 3, 2, 1, 0, -1, -2], "transition_levels": [{"charges": "+4/+3", "above_valence_band_eV": 0.01, "below_conduction_band_eV": 5.71}, {"charges": "+3/+2", "above_valence_band_eV": 2.17, "below_conduction_band_eV": 3.54}, {"charges": "+2/+1", "above_valence_band_eV": 4.05, "below_conduction_band_eV": 1.67}, {"charges": "+1/0", "above_valence_band_eV": 4.79, "below_conduction_band_eV": 0.93}, {"charges": "0/-1", "above_valence_band_eV": 5.02, "below_conduction_band_eV": 0.7}, {"charges": "-1/-2", "above_valence_band_eV": 5.69, "below_conduction_band_eV": 0.02}], "capture_of_a_carrier": {"charge_before": 3, "captures": "electron", "zero_phonon_line_eV": 3.54, "relaxation_energy_eV": 1.07, "mean_phonon_energy_meV": 61, "huang_rhys_factor": 17.5, "classical_barrier_to_nonradiative_capture_eV": 1.44, "emission_peak_if_radiative_eV": 2.48, "emission_width_at_300_K_eV": 0.66}}, "structure": {"cell": {"a": 5.115, "b": 5.181, "c": 5.296, "beta": 99.48}, "sites": [["Hf", "4e", 0.2238, 0.0419, 0.2918], ["O", "4e", 0.0519, 0.7424, 0.5216], ["O", "4e", 0.4302, 0.1667, 0.6556]], "relaxed_in": "r²SCAN", "starting_structure": "a measured one from the Crystallography Open Database"}, "ground_state": {"method": "r²SCAN", "program": "our DFT code", "energy_above_hull_meV_per_atom": 0, "magnetic_order": "none"}, "notes_on_the_results": {"notes": ["VASP then relaxed the perfect cell and eight of the defect's structures in HSE06, on the same lattice. The perfect cell's atoms moved by up to 0.01 Å, which gained 0.02 eV, and the defect's structures were given the same moves beforehand. The valence-band top is the perfect cell's highest level, moved by r²SCAN's step from its k-point to the true top. The gap of 5.72 eV is HSE06's by our DFT code on r²SCAN's structure, plus the 0.03 eV by which relaxing widened it at the cell's k-point. These values leave out spin–orbit coupling, which hardly changes the ground state's gap.", "With r²SCAN, VASP also relaxed the states that are stable or nearly so in a larger supercell, of 144 atoms whose images lie 12.4 Å apart, and corrected them likewise. That changed their energies by −0.08 eV at +4, −0.01 eV at +3, +0.01 eV at +2, −0.02 eV at +1, −0.01 eV at 0, +0.01 eV at −1, −0.02 eV at −2 and −0.01 eV at −3. HSE06 wasn't run in that cell, and its energies at those charges are given the same changes.", "As the Fermi level rises through the gap, the defect's charge goes from +4 to +3, then +2, then +1, then 0, then −1, then −2. (+4/+3) lies 0.01 eV above the valence-band top and 5.71 eV below the conduction-band bottom. (+3/+2) lies 2.17 eV above the valence-band top and 3.54 eV below the conduction-band bottom. (+2/+1) lies 4.05 eV above the valence-band top and 1.67 eV below the conduction-band bottom. (+1/0) lies 4.79 eV above the valence-band top and 0.93 eV below the conduction-band bottom. (0/−1) lies 5.02 eV above the valence-band top and 0.70 eV below the conduction-band bottom. (−1/−2) lies 5.69 eV above the valence-band top and 0.02 eV below the conduction-band bottom.", "Counting from the valence-band top, the study from r²SCAN's energies, in HSE06's gap of 5.69 eV on r²SCAN's structure, has (+4/+3) at 0.47 eV; (+3/+2) at 2.16 eV; (+2/+1) at 3.91 eV; (+1/−1) at 4.67 eV; (−1/−2) at 5.33 eV.", "At a charge of +3, with four unpaired electrons and 94% of the atoms' spin on one Mn, it has 4 O at 1.84 to 1.88 Å. At a charge of +2, with three unpaired electrons and 94% of the atoms' spin on one Mn, it has 4 O at 1.90 Å. At a charge of +4, with three unpaired electrons and 93% of the atoms' spin on one Mn, it has 5 O at 1.82 to 1.86 Å. At a charge of +1, with two unpaired electrons and 91% of the atoms' spin on one Mn, it has 4 O at 1.95 to 1.97 Å. At a charge of 0, with three unpaired electrons and 82% of the atoms' spin on one Mn, it has 4 O at 2.05 to 2.12 Å and 2 Hf at 2.47 Å.", "At a charge of −3 it can rearrange, but the best such structure that was found misses being stable by 0.38 eV where it comes nearest: it has 4 O at 1.98 to 2.10 Å.", "The defect's own relaxation in HSE06 gained 0.02 eV at +4, 0.01 eV at +3, 0.01 eV at +2, 0.01 eV at +1, 0.06 eV at 0, 0.01 eV at −1, 0.02 eV at −2 and 0.04 eV at −3.", "At a charge of +3 the defect can capture an electron from the conduction-band bottom, which frees 3.54 eV. The atoms then move, by 2.9 amu^½ Å in mass-weighted distance, and give 1.07 eV to phonons, so the emission peaks at 2.48 eV. Of that relaxation, 0.33 eV is the correction for the cell's size, mostly for the ions' polarisation beyond it. The motion and its forces are only those within the cell. By the forces that set off that motion, the phonons' mean energy is 61 meV, and so the Huang–Rhys factor is 17. That makes the band 0.60 eV wide at half its height in the cold, and 0.66 eV at 300 K. The two states' parabolas cross 1.4 eV up, which is the classical barrier to capture without light. Any error in HSE06's gap passes into these energies. Stiff modes rule the phonons' mean energy, so the Huang–Rhys factor is a lower bound. This isn't the light of a transition within Mn's own d or f shells, which wasn't calculated. In our one test, HSE06 put the emission of C in GaN 0.6 eV too low.", "Where Mn has a partly filled d or f shell, its levels are less sure, since its starting structures and spins come from semilocal functionals, and a hybrid too can misplace such a shell. That near the valence-band top, and at so high a charge, (+4/+3) may not lie in the gap at all, given the error of the correction for the cell's size. That near the conduction-band bottom, and at so high a charge, (−1/−2) may not lie in the gap at all, given the error of the correction for the cell's size.", "In r²SCAN another spin lay about as low at a charge of +1. The hybrid may not have been run with that spin, so such a charge may be more stable than it seems here.", "The charge 0 is stable by only 0.11 eV, which is within this method's error, so it may not be stable at all. In the study in r²SCAN, the last hole at a charge of +4 is bound hardly more deeply, if at all, than one that traps itself in the perfect crystal, which gains 0.40 eV with its self-interaction avoided. So it may belong or pass to the host, and that charge may not be stable. HSE06 often makes so wide a gap too narrow, by a few tenths of an eV or, in the widest, by over 2 eV, so levels may lie further from one edge or both than is given, and one just inside the true gap may be missed.", "The functionals r²SCAN and HSE06 agree that this defect can turn positive (a donor level) or negative (an acceptor level), but not on its charges: in r²SCAN it is stable at a charge of +4, +3, +2, +1, −1 and −2; in HSE06 at +4, +3, +2, +1, 0, −1 and −2. A level counts here however deep it is, and needn't dope the crystal. Further charges may be stable in r²SCAN. The defect has no settled list of charges in DD-RSH-CAM. Of the levels that can be compared, (+4/+3) differs most: r²SCAN and HSE06 put it 8% and 0% of the way up their gaps, and differ by 8% of the gap. Levels that aren't settled in DD-RSH-CAM are left out of this comparison, and the functionals may differ more on those. These results aren't independent: each hybrid starts from r²SCAN's structures and spins and tries no other charge, and r²SCAN takes HSE06's band edges.", "Across a series of dopants between the atoms in this crystal, r²SCAN, HSE06 and DD-RSH-CAM agree on the trend of the levels that all three give as values. Among 7 dopants, 33 pairs of those levels have the same charges and lie at least 5% of the gap apart in some functional, and all three put 33 of these pairs in the same order. That leaves out any level that one of them doesn't settle, on which they may agree less. On whether a dopant can turn positive, negative, both or neither anywhere in the gap, they agree for 6 of the 6 whose stable charges all three give."]}, "run_times": {"this_property": ["Our DFT code, r²SCAN single point (12 atoms, 72 k-points): 15 s on 4 vCPUs (Intel Xeon).", "Our DFT code, HSE06 single point with band energies (12 atoms, 40 k-points, bands at 5 k-points): 63 s on 16 vCPUs (Intel Xeon).", "Our DFT code, r²SCAN single point with band energies (12 atoms, 126 k-points, bands at 4 k-points): 15 s on 4 vCPUs (Intel Xeon).", "Our DFT code, r²SCAN DFPT Γ-point phonons, permittivity and Born charges with their ground state (12 atoms, 72 k-points, further k-points of its own for the field's response): 29 s on 16 vCPUs (Intel Xeon).", "pydefect, finite-size charge corrections, 89 runs: 2 to 5 s each on 4 vCPUs, summing to 3.7 min.", "Its runs, timed or not, include those on the perfect crystal, and the semilocal search for the defect's structures."]}}